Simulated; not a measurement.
{"formula": "Ca2ScPuO6", "space_group": "P2_1/c", "property": "refractive index and optical absorption", "method": {"name": "r²SCAN by independent particles, moved to HSE06's gap, without excitons, local fields, phonons or spin–orbit coupling", "program": "dft", "known_error": "We have no test on magnets, and in our tests on 54 other crystals with direct gaps over 1.2 eV, it missed the refractive index measured below the gap by 3% on average."}, "notes": ["Spin–orbit coupling, which is left out, splits a partly filled f shell, and may change the gap and this spectrum markedly.", "The onsets share the error of HSE06's gap. We have no test on such magnets, and in our tests on four magnetic dioxides of actinides HSE06 missed the measured gap by 0.3 eV on average.", "Coordinates of k are in the reciprocal axes of the conventional cell.", "The remaining notes are on the crystal's structure and ground state.", "A partly filled 5f shell has several states in r²SCAN, and a calculation can end in one that is up to 0.1 eV per atom above the lowest, with another gap and another ranking of the magnetic orders.", "r²SCAN puts the filled 5f levels of plutonium too high and the empty ones too low, so the real gap may be much wider than r²SCAN's, as it was by 1.5 to 2 eV in our tests of three dioxides.", "r²SCAN can choose the wrong magnetic order, or give one to a crystal that really has none."], "caution": "Some of these results are doubtful; see the notes after them.", "values": {"refractive_index_at_long_wavelengths": 2.02, "electronic_permittivity": 4.09, "refractive_index_at_589_nm": 2.07, "refractive_index_at_589_nm_by_polarisation": {"at 19° from c": 2.05, "along b": 2.08, "at 15° from a": 2.08}, "birefringence_at_long_wavelengths": 0.029, "birefringence_at_589_nm": 0.032, "abbe_number": 28, "onset_of_direct_absorption_at_1_per_μm_eV": 3.2, "onset_above_band_gap_eV": 0.08, "onset_of_direct_absorption_at_10_per_μm_eV": 5.12, "direct_absorption_at_589_nm_per_μm": 0, "efficiency_of_an_ideal_solar_cell_0.5_μm_thick_by_direct_absorption_percent": 1.6}, "structure": {"cell": {"a": 5.608, "b": 5.809, "c": 9.807, "beta": 124.52}, "sites": [["Ca", "4e", 0.2342, 0.0543, 0.7494], ["Sc", "2a", 0, 0, 0], ["Pu", "2d", 0.5, 0, 0.5], ["O", "4e", 0.1359, 0.2, 0.4398], ["O", "4e", 0.2408, 0.699, 0.4389], ["O", "4e", 0.3618, 0.0475, 0.2479]], "relaxed_in": "r²SCAN", "starting_structure": "a calculated one from the Alexandria database"}, "ground_state": {"method": "r²SCAN", "program": "dft", "energy_above_hull_meV_per_atom": 21, "magnetic_order": "ferromagnetic", "kind_of_order_is_decided_in_this_method": false}, "notes_on_the_results": {"notes": ["Every transition is moved up by 1.83 eV, which makes the least direct gap 3.12 eV, as in HSE06. That is also its band gap.", "The transition across r²SCAN's least direct gap, at the zone-boundary point k = (0.5, 0, 0), is forbidden or nearly so: its Kane energy 2|p|²/m is under 0.01 eV. No transition at that point up to 3.0 eV higher has a mean Kane energy of 1 eV.", "The polarisations' onsets lie close together: their spread, from where one reaches 1 per μm to where all do, is 0.02 eV.", "Up to 10 eV, the mean ε₂, smoothed by 0.1 eV, has peaks of 0.18 at 3.3 eV, 0.66 at 4.1 eV, 4.9 at 6.6 eV and 5.1 at 8.5 eV.", "Sunlight (AM1.5G) offers 1.3 mA/cm² above the band gap of 3.12 eV, of which a film 500 nm thick on a mirror, with no reflection at its front, absorbs 0.6. With only the radiative loss of a perfect absorber with that gap, a film's efficiency would be 1.6%. That is as uncertain as the absorption near the edge.", "The shift exceeds the gap that it corrects, so the strength of the absorption near the edge is uncertain. Where that absorption is strong, the index is uncertain too, even at long wavelengths. In a magnet one shift for all transitions is crude, and those within an ion's own shell, which colour many such crystals, are missing. With Pu, spin–orbit coupling could lower the edge by anything from almost nothing to about 1.2 eV, and no value from this spectrum is corrected for that. If p, d or f levels of Pu form a band edge, spin–orbit coupling mixes them, which can brighten a weak or forbidden transition, though not one that parity forbids. r²SCAN misplaces the f levels of Pu, so the transitions from or to them are unreliable.", "The remaining notes are on the crystal's structure and ground state.", "The ground state's moments on plutonium are the spins alone, without the orbital moments that spin–orbit coupling brings. The real moments on plutonium, and their order, may be quite different, or they may vanish.", "The magnetic order is undecided, since the lowest states are too close to rank with confidence."]}, "run_times": {"this_property": ["HSE06 single point with band energies, 2 runs (20 atoms, 36 k-points, bands at 10 k-points, spin-polarised): 24 to 27 min each on 16 vCPUs (Intel Xeon).", "PBEsol+U single point, 2 runs (20 atoms, 12 k-points, spin-polarised): 24 to 34 s each on 4 vCPUs (Intel Xeon).", "PBEsol+U search for the lowest filling of the orbitals (20 atoms, 12 k-points, spin-polarised, light settings): 1.8 min on 4 vCPUs (Intel Xeon).", "HSE06 single point with band energies, with its SCF unconverged (20 atoms, 36 k-points, bands at 10 k-points, spin-polarised): 74 s on 16 vCPUs (AMD EPYC).", "r²SCAN single point with independent-particle optics, 2 runs (20 atoms, 160 k-points, spin-polarised): 87 s (1 k-point for the optics, 80 empty bands) and 4.8 min (112 empty bands, k·p interpolation between the k-points) on 16 vCPUs (AMD EPYC).", "Together these used 16 vCPU-hours."]}}